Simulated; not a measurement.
{"formula": "AgPt2O6", "space_group": "P-31m", "property": "plasma frequency and Fermi velocity", "method": {"name": "r²SCAN", "program": "The DFT code and BoltzTraP2 26.3.1", "known_error": "In our tests on 28 metals, its plasma frequencies missed the measured ones by 13% in the median and were mostly too high, most of all in the magnets Fe and FeSn, at 1.7 and 2.6 times the measured."}, "notes": ["BoltzTraP2 interpolated the bands from 315 irreducible k-points. The sums over the Fermi surface are at 300 K, without spin–orbit coupling. The plasma frequency is Drude's, unscreened. All electrons are taken to have one mean free path λ, which isn't calculated. Correlations that make electrons heavier are left out.", "These are the figures of the magnetic order that is given, and can change much with that order.", "The remaining notes are on the crystal's structure and ground state.", "Without a U, r²SCAN can turn an insulating oxide or halide with moments into a metal.", "r²SCAN can give a metal moments that are too large, or that the real one lacks, and can choose the wrong order."], "structure": {"cell": {"a": 5.216, "c": 4.495}, "sites": [["Ag", "1a", 0, 0, 0], ["Pt", "2d", "1/3", "2/3", 0.5], ["O", "6k", 0.367, 0, 0.2613]], "relaxed_in": "r²SCAN", "starting_structure": "a calculated one from the Alexandria database"}, "values": {"plasma_frequency_eV": 1.41, "rms_fermi_velocity_1e5_m_per_s": 1.3, "resistivity_times_mean_free_path_1e-16_ohm_m2": 35.5, "lowest_plasma_frequency_eV": 1.39, "highest_plasma_frequency_eV": 1.45, "resistivity_times_mean_free_path_along_best_axis_1e-16_ohm_m2": 34.5, "resistivity_times_mean_free_path_along_worst_axis_1e-16_ohm_m2": 36.0}, "ground_state": {"method": "r²SCAN", "program": "dft", "energy_above_hull_meV_per_atom": 107, "magnetic_order": "antiferromagnetic"}, "notes_on_the_results": {"notes": ["The plasma frequency is 1.39 eV in the ab plane and 1.45 along c, with a root mean square of 1.41. On their own k-mesh, these sums have 0.53 states per eV and atom at the Fermi level.", "The resistivity times λ is 36.0 × 10⁻¹⁶ Ω m² in the ab plane and 34.5 along c, with a harmonic mean of 35.5."]}, "run_times": {"this_property": ["r²SCAN single point with band energies, 5 runs (18 atoms, 600 k-points, spin-polarised): from 16 s (bands at 50 k-points) to 57 s (bands at 315 k-points) on 16 vCPUs, summing to 3.0 min.", "BoltzTraP2, band interpolation and Boltzmann transport, 3 runs (18 atoms, 18 bands): from 5 s (315 irreducible k-points) to 7 s (140 irreducible k-points) on 4 vCPUs (AMD EPYC), summing to 19 s.", "Together these used 50 vCPU-minutes."]}}